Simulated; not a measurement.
{"formula": "Na2TlNpCl6", "space_group": "R3", "property": "effective masses", "method": {"name": "r²SCAN+rVV10 without spin–orbit coupling or phonons, as the bare bands' conductivity masses, averaged over each edge's carriers at 300 K", "program": "The DFT code and BoltzTraP2 26.3.1"}, "notes": ["A carrier's mass is the harmonic mean over directions.", "The distance to the next band is the least at one k-point, among the states within 0.1 eV of the edge.", "A density-of-states mass is that of one band with both spins which would hold as many carriers.", "The moments are held in their order, which a real crystal may have lost at 300 K. Another order, even of nearly the same energy, can halve or double a heavy mass.", "Values are capped at 50 mₑ. A heavier mass is only rough, and the interpolation's noise can make it far too light.", "In reality an actinide's 5f bands are much changed by spin–orbit coupling and by correlation, which are left out, so the figures for any edge that is made of them are only a rough guide.", "Coordinates of k are in the reciprocal axes of the conventional cell.", "The remaining notes are on the crystal's structure and ground state.", "A partly filled 5f shell has several states in r²SCAN, and a calculation can end in one that is up to 0.1 eV per atom above the lowest, with another gap and another ranking of the magnetic orders.", "The ground state's moments on neptunium are the spins alone, without the orbital moments that spin–orbit coupling brings. The real moments on neptunium, and their order, may be quite different, or they may vanish.", "r²SCAN puts the filled 5f levels of neptunium too high and the empty ones too low, so the real gap may be much wider than r²SCAN's, as it was by 1.5 to 2 eV in our tests of three dioxides.", "r²SCAN+rVV10 can choose the wrong magnetic order, or give one to a crystal that really has none."], "caution": "Some of these results are doubtful; see the notes after them.", "structure": {"cell": {"a": 7.143, "c": 19.234}, "sites": [["Na", "3a", 0, 0, 0], ["Na", "3a", 0, 0, 0.4864], ["Tl", "3a", 0, 0, 0.2084], ["Np", "3a", 0, 0, 0.6847], ["Cl", "9b", 0.0124, 0.3461, 0.7518], ["Cl", "9b", 0.0183, 0.5945, 0.2547]], "relaxed_in": "r²SCAN+rVV10", "starting_structure": "a calculated one from the Alexandria database"}, "values": {"electron_mass_mₑ": "over 50", "electron_masses_by_direction_mₑ": {"in the ab plane": "over 50", "along c": "over 50"}, "electron_density_of_states_mass_mₑ": 19, "effective_density_of_conduction_states_at_300_K_per_cm3": 2.1e+21, "conduction_bottom_at": "zone-boundary point k = (0, 0, 1.5)", "distance_to_the_next_conduction_band_of_its_spin_eV": 0.12, "distance_to_the_conduction_bottom_of_the_other_spin_eV": 0.73, "hole_mass_mₑ": "over 50", "hole_masses_by_direction_mₑ": {"in the ab plane": "over 50", "along c": "over 50"}, "hole_density_of_states_mass_mₑ": 23, "effective_density_of_valence_states_at_300_K_per_cm3": 2.7e+21, "valence_top_at": "Γ", "distance_to_the_next_valence_band_of_its_spin_eV": 0.11, "distance_to_the_valence_top_of_the_other_spin_eV": 1.94}, "ground_state": {"method": "r²SCAN+rVV10", "program": "dft", "energy_above_hull_meV_per_atom": 55, "magnetic_order": "ferromagnetic", "kind_of_order_is_decided_in_this_method": false}, "notes_on_the_results": {"notes": ["Electrons, whose edge lies at the zone-boundary point k = (0, 0, 1.5): 570 mₑ in the ab plane and 360 along c, with a harmonic mean of 480. Their density-of-states mass, that of one band with both spins which would hold as many carriers as all their valleys do, is 18.9 mₑ. At the edge's own wavevector, the next band of its spin lies 0.14 eV higher. Among the states within 0.1 eV of the edge, that vertical distance falls to about 0.12 eV. The other spin's edge lies about 0.73 eV higher.", "The valence band comes within 0.02 eV of its top at the zone-boundary point k = (0, 0, 1.5) too.", "Holes, whose edge lies at Γ: 590 mₑ in the ab plane and 1100 along c, with a harmonic mean of 700. Their band comes within 0.02 eV of that edge at the zone-boundary point k = (0, 0, 1.5), where the gap counts as direct. Their density-of-states mass, that of one band with both spins which would hold as many carriers as all their valleys do, is 22.8 mₑ. At the edge's own wavevector, the next band of its spin lies 0.13 eV lower. Among the states within 0.1 eV of the edge, that vertical distance falls to about 0.11 eV. The other spin's edge lies about 1.94 eV lower.", "The gap of these bands, 1.93 eV, is well under HSE06's, 3.82, so their edges may be other states than the real ones, or have other shapes.", "The remaining notes are on the crystal's structure and ground state.", "The magnetic order is undecided, since the lowest states are too close to rank with confidence. The spins lie 7.1 Å or more apart and hardly couple, so they would be paramagnetic at all but the lowest temperatures."], "on_the_method": {"known_error": "We have no test on magnets or on bands as narrow as its electrons' and holes', whose masses depend strongly on the functional, and whose real carriers often hop as small polarons."}}, "run_times": {"this_property": ["r²SCAN+rVV10 single point with band energies, 4 runs (10 atoms, 162 k-points, spin-polarised): from 71 s (bands at 40 k-points) to 2.4 min (bands at 320 k-points) on 16 vCPUs (Intel Xeon), summing to 7.1 min.", "BoltzTraP2, band interpolation and Boltzmann transport (10 atoms, 7 bands, 40 irreducible k-points): 3 s on 4 vCPUs (AMD EPYC).", "Together these used 1.9 vCPU-hours."]}}